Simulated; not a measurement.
{"formula": "Dy(SeO3)Cl", "space_group": "Pnma", "property": "relaxed structure and formation energy", "method": {"name": "r²SCAN", "program": "our DFT code", "known_error": "On compounds of trivalent lanthanides with 4f in the core in our tests, it missed measured volumes by 1.5% and five formation enthalpies by 0.1 eV per atom on average. Its competing phases and elements may have used any of our builds. Put on one zero, their energies agreed within 0.13 meV per atom in nine of ten, but about one magnetic run in fifty ended in another state."}, "notes": ["A learned potential took the relaxation's first steps, and DFT finished it. No distortion of lower symmetry was looked for, except any that an order of spins or orbitals brings, so the crystal may be unstable against one.", "The hull is built from a list of measured and predicted phases of these elements, in the same method. Most of those were relaxed by a learned potential and then loosely by DFT, which in a few left the potential's cell as it was.", "A label such as O1 counts that element's sites, in the structure's order.", "Our list of phases has no other structure of this formula, so none was compared.", "Dy is calculated as trivalent, with its 4f electrons held in the core, so their moment and levels are left out. Its PAW file is pslibrary's, regenerated with an added f projector that was set by agreement with VASP.", "Holding 4f in the core leaves false steps in formation energy from one lanthanide to the next. In our tests against measurement, and relative to La₂O₃, the sesquioxides in plain r²SCAN are bound too weakly by 0.4 eV for each Pr, 0.25 for Nd and 0.1 for Sm, and too strongly by up to 0.1 for Tb to Er and 0.2 for Tm. Gd's and Lu's, with 4f in the valence, are 0.15 and 0.2 too weak on that scale. The steps are smaller in alloys. The energy above the hull mostly cancels these steps. A frozen 4f shell overstates the lanthanides' contraction. In our r²SCAN tests against measured cells, insulators' volumes were typically 2% too large with Pr or Nd and 1 to 2% too small with Dy to Tm, against 0.5% too large with Y, La or Lu.", "The gap in r²SCAN is usually too narrow, but the 4f levels that are left out, above all Pr's and Tb's, can really lie inside a wide gap, and make the real one narrower still."], "structure": {"cell": {"a": 7.286, "b": 6.938, "c": 8.79}, "sites": [["Dy", "4c", 0.1035, 0.25, 0.0385], ["Se", "4c", 0.2113, 0.25, 0.6323], ["Cl", "4c", 0.436, 0.25, 0.1846], ["O", "4c", 0.2504, 0.25, 0.8198], ["O", "8d", 0.1407, 0.573, 0.0691]], "relaxed_in": "r²SCAN", "before_relaxation": {"source": "a calculated one from the Materials Project", "space_group": "Pnma", "cell": {"a": 7.298, "b": 7.022, "c": 8.888}, "sites": [["Dy", "4c", 0.1053, 0.25, 0.039], ["Se", "4c", 0.2093, 0.25, 0.6326], ["Cl", "4c", 0.4429, 0.25, 0.1821], ["O", "4c", 0.2517, 0.25, 0.8208], ["O", "8d", 0.1416, 0.5727, 0.0672]]}}, "values": {"formation_energy_eV_per_atom": -2.241, "energy_above_hull_meV_per_atom": 0, "band_gap_eV": 5.0, "gap_is_direct": false, "least_direct_gap_eV": 5.08, "density_g_per_cm3": 4.86, "volume_Å3_per_atom": 18.51, "magnetic_order_without_4f_moments": "none", "dimensions_of_bonding": 3, "is_polar": false, "nearest_neighbours_Å": {"Se–O": 1.67, "Dy–O": 2.2, "Dy–Cl": 2.72}, "neighbours": {"Dy": "5 O (1 at 2.20, 2 at 2.27 and 2 at 2.36 Å) and 2 Cl at 2.72 and 2.74 Å [DyO₅Cl₂ pentagonal bipyramid]", "Se": "3 O (1 at 1.67 and 2 at 1.73 Å) [SeO₃ trigonal pyramid]", "Cl": "2 Dy at 2.72 and 2.74 Å (145° apart)", "O1": "1 Se at 1.67 Å and 1 Dy at 2.20 Å", "O2": "1 Se at 1.73 Å and 2 Dy at 2.27 and 2.36 Å"}, "shortest_distances_of_other_pairs_Å": {"Dy–Dy": 3.84}, "lowest_mixture_of_other_formulas": [{"formula": "Dy2(SeO3)3", "space_group": "P-1", "share_of_atoms": 0.778, "formation_energy_eV_per_atom": -2.055, "structure_is_by_analogy": true}, {"formula": "DyCl3", "space_group": "Cmcm", "share_of_atoms": 0.222, "formation_energy_eV_per_atom": -2.631, "structure_is_from": "the Materials Project"}], "energy_above_that_mixture_meV_per_atom": -58}, "notes_on_the_results": {"notes": ["Through its 2 Cl and 5 O, Dy shares edges with 2 Dy and 1 Se, and corners with 2 Dy and 3 Se. Through its 3 O, Se shares an edge with 1 Dy, and corners with 3 Dy.", "The formation energy is relative to hcp Dy (taken without spin, though weak 5d moments would lower that metal by about 20 meV per atom in r²SCAN with 4f frozen), trigonal Se, Cl₂ molecules and O₂ molecules.", "The relaxed crystal is itself among the listed phases, one from the Materials Project, and the Materials Project or the COD lists a sample in its space group.", "No moments survive from a start with parallel spins.", "The band gap is indirect, from the zone-boundary point k = (0.5, 0, 0) to a point near k = (0, 0.27, 0.25). The least direct gap lies at a point near k = (0.38, 0.25, 0.08). Here k is in the reciprocal axes of the conventional cell."]}, "run_times": {"relaxation_and_ground_state": ["The learned potential PET-OMat, first guess at the structure, which DFT may not use (24 atoms): 9 s on 4 vCPUs (AMD EPYC).", "Our DFT code, r²SCAN single point (24 atoms, 24 k-points, spin-polarised): 27 s on 4 vCPUs (AMD EPYC).", "Our DFT code, r²SCAN single point (24 atoms, 96 k-points): 14 s on 16 vCPUs (AMD EPYC).", "Our DFT code, r²SCAN relaxation (24 atoms, 24 k-points, 6 steps): 18 s on 16 vCPUs (AMD EPYC).", "Our DFT code, r²SCAN single point with band energies, 3 runs (24 atoms, 24 k-points): from 10 s (bands at 30 k-points) to 13 s (bands at 55 k-points) on 16 vCPUs (AMD EPYC), summing to 34 s.", "Together these used 20 vCPU-minutes."]}}